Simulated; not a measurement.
{"formula": "Pt5CuAg2", "space_group": "I4/mmm", "property": "orbital make-up of the electronic states", "method": {"name": "r²SCAN, with Löwdin's projections of the states", "program": "our DFT code", "known_error": "In our tests on 61 crystals, our DFT code and VASP agreed within 0.05 eV on a centre and 1 point on a share nine times in ten, but another choice of orbitals often changes a share by 10 to 60% of itself, and typically moves a centre by 0.1 eV, or by 0.3 for an early metal's d and 0.7 for a metal's p."}, "notes": ["Our DFT code projects the states on free atoms' orbitals, made orthogonal by Löwdin's method, and our own script averages over energy, so counts and shares are approximate.", "A shell's centre is the mean energy of the middle 80% of its filled states, over all its element's atoms, and its marks are the means around their 10% and 90% points. Its count includes its share of the bonds, so a formally empty shell has one too.", "Energies are from the Fermi level, and states are counted down to −12 eV. A shell may have gaps between its marks, so its centre is a mean and needn't be a level. Weight in a distant band can pull a mark far out, and the centre too.", "Densities of states are of both spins, and are converged to about 5%, except beside narrow peaks and in dips. Those at the Fermi level are averaged over about 0.1 eV, so beside a steep edge they take in its tail.", "The rest of the states lies in shells that aren't named, such as most elements' outer s, or in no orbital, as between the atoms. Most metals' empty p shells aren't projected on, so their neighbours' counts and shares take in part of that weight.", "These states are calculated without spin–orbit coupling, which would split Pt 5d."], "values": {"filled_shells": {"Pt 5d": {"electrons_per_atom": 9.0, "centre_eV": -3.14, "lower_mark_eV": -5.8, "upper_mark_eV": -0.8}, "Cu 3d": {"electrons_per_atom": 9.8, "centre_eV": -2.22, "lower_mark_eV": -4.1, "upper_mark_eV": -0.8}, "Ag 4d": {"electrons_per_atom": 9.8, "centre_eV": -4.43, "lower_mark_eV": -6.0, "upper_mark_eV": -2.4}}, "states_at_the_fermi_level_per_eV_per_atom": 0.79, "mean_states_per_eV_per_atom_in_ranges_from_the_fermi_level": {"−1.5 to 0 eV": 1.3, "−0.3 to 0 eV": 0.62, "0 to 0.3 eV": 0.72, "0 to 1.5 eV": 0.4}, "shares_at_the_fermi_level_percent": {"Pt 5d": 80, "Cu 3d": 4, "Ag 4d": 3, "the rest": 13}, "states_at_the_fermi_level_per_eV_per_atom_of_its_element": {"Pt 5d": 1.01, "Cu 3d": 0.22, "Ag 4d": 0.1}}, "structure": {"cell": {"a": 3.91, "c": 16.008}, "sites": [["Pt", "2a", 0, 0, 0], ["Pt", "8g", 0, 0.5, 0.1169], ["Cu", "2b", 0, 0, 0.5], ["Ag", "4e", 0, 0, 0.2498]], "relaxed_in": "r²SCAN", "starting_structure": "a calculated one from the Alexandria database"}, "ground_state": {"method": "r²SCAN", "program": "our DFT code", "energy_above_hull_meV_per_atom": 53, "magnetic_order": "none"}, "notes_on_the_results": {"notes": ["Within 1.5 eV of the Fermi level the density of states, per eV and atom and averaged over about 0.1 eV, is highest (1.72) at −1.35 eV. Within 1.5 eV of the Fermi level it is lowest (0.23) at the upper end of that range."]}, "run_times": {"this_property": ["Our DFT code, r²SCAN single point with density of states (8 atoms, 9×9×9 k-mesh, 17×17×17 k-mesh for the density of states): 17 s on 16 vCPUs (AMD EPYC)."]}}